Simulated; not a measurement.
{"subject": "Diffusion of one Nb adatom on Mo(110), with half a layer of O in threefold hollows (2×1)", "series": ["Adatoms on Mo(110), with half a layer of O in threefold hollows (2×1), in which the adatom changes"], "substrate": "The cell has Mo₆₄O₈ and one adatom, in 10.89 × 10.89 Å at 109°, and is 23.3 Å high. The slab was cut from the bulk crystal, with 4 atomic layers. The lowest 2 are held at the bulk's places. Its lattice constants are r²SCAN+rVV10's. The pattern of O is borrowed from W(110). The clean slab was relaxed in each semilocal method, also from one random shake, which found nothing lower by over 0.02 eV.", "method": {"r²SCAN+rVV10": "Plane-wave PAW in the DFT code, with a cutoff of 570 eV (the middle of a smooth one), 3 × 3 k-points centred on Γ, Gaussian smearing of 0.15 eV extrapolated to zero, and a dipole correction. Spin is collinear, with a free moment. Each site and saddle is converged to 0.03 eV/Å on DFT's own forces, and each saddle's DFT curvature along its path is negative or nearly zero, unless a doubt says otherwise. Forces had an SCF tolerance of 1e-6 eV an atom, which is looser than the default. Each energy had the default, and the program's search for lower electronic states.", "rev-vdW-DF2": "Converged in the same way in the same cell, with a cutoff of 510 eV. Its points began at r²SCAN+rVV10's, and it had no search of its own for other sites or paths.", "RPBE": "Converged in the same way in the same cell, with a cutoff of 510 eV. r²SCAN+rVV10's points didn't give its barriers, so it had a search of its own, from those paths.", "search": "The learned potential PET-MAD-S v1.6.0, corrected to this case's 71 r²SCAN+rVV10 points, proposed the structures. From 18 unlike places it found 6 sites and traced 16 paths between sites. Exchange with the surface's atoms isn't covered. Every energy here is DFT's, but which sites a saddle joins, and the stability of each point in other directions, rest on that corrected potential.", "left_out": "The energies have no zero-point or thermal part, and no spin–orbit coupling. The cell is neutral, and the surface has no defects but those named."}, "known_errors": ["Against 87 measured barriers on flat faces, mostly of metals, r²SCAN+rVV10's median error is 26% (0.08 eV), more often too high than too low, which misses our mark of 20%. Between cases that share an adatom or a substrate and differ by over 0.1 eV, it has the right order in 169 of 186 pairs, with a mean error of 47% of the mean difference. The measurements have errors too, and those of different laboratories sometimes differ severalfold. Only 9 of them aren't on metals (Ge(001), Si(001), TiO2(110), graphene), and there the median error is 31% (0.09 eV), or 26% in PBEsol.", "Against 26 measured adsorption energies of metal atoms, nearly all on metals, r²SCAN+rVV10's median error is 26% (0.53 eV; always guessing the measured median gives 15%), and it binds too strongly in 21. That misses our mark of 10%.", "A harder search from other starts, begun on another potential, was made for 19 random cases of this sort (4 slower ones, on the less symmetric faces above all, had not ended, and may do worse). It changed 1 of 18 barriers by over 0.03 eV (+0.12 eV), and 3 more had a value in only one of the searches. Rearranged structures are only met by chance, and it met one over 0.1 eV below the usual search's lowest in 4 of those cases. In one its lowest site was 0.1 eV (3%) lower.", "Thicker or wider slabs of this sort weren't tried with an adatom."], "meanings": "An adsorption energy is from the clean slab and the free atom, and is negative where the atom binds. A barrier for hopping is the highest saddle on the lowest route that was found from the adatom's lowest site to a copy of it, less that site's energy. A structure counts as rearranged, and not as a site, if an atom of the slab has left its place, or if the adatom lies over 2 Å below where it would touch the slab from above (by covalent radii).", "doubts": ["Some of these results are doubtful; see the notes after them."], "energies_eV": {"barrier for hopping, in the easiest direction": {"r²SCAN+rVV10": 0.873, "rev-vdW-DF2": 0.84, "RPBE": 0.879}, "barrier for hopping, in any other direction": {"r²SCAN+rVV10": 1.079, "rev-vdW-DF2": 1.037, "RPBE": 1.17}, "adsorption energy": {"r²SCAN+rVV10": -5.589, "rev-vdW-DF2": -6.208, "RPBE": -5.309}, "adsorption energy in the rearranged structure": {"r²SCAN+rVV10": -5.723}}, "agreement_between_methods": ["The barrier for hopping spans 0.039 eV among these 3 methods, or 5% of their mean size.", "The adsorption energy spans 0.899 eV among these 3 methods, or 16% of their mean size.", "They agree on the sign of each energy that more than one of them gives."], "routes_in_r²SCAN+rVV10": {"barrier for hopping, in the easiest direction": "On the corrected potential the route has 3 moves, of 0.3, 1.4 and 1.1 Å, and advances by (-0.9, 2.6) Å.", "barrier for hopping, in any other direction": "On the corrected potential the route has 4 moves, of 1.1, 2.8, 1.9 and 1.0 Å, and advances by (5.5, 0.0) Å."}, "sites_and_saddles_in_r²SCAN+rVV10": {"lowest site": {"nearest_neighbours_A": "1 O at 1.92, 1 O at 1.94, 1 Mo at 2.56, 1 Mo at 2.57, 1 Mo at 2.97", "height_over_the_clean_slab's_outermost_atom_A": 0.78, "most_displaced_atom_of_the_slab": "O, by 1.31 Å, with its neighbours 1 Nb at 1.94, 1 Mo at 2.11, 1 Mo at 2.15 Å", "adatom's_Bader_charge_e": 1.3, "adatom's_Hirshfeld_moment_muB": 0.0, "change_in_the_work_function_eV": -0.63, "atoms_around_the_adatom_A": "Nb 0.00 0.00 0.00; O 0.49 -1.84 -0.24; O 1.05 1.61 -0.30; Mo 1.45 0.44 -2.06; Mo -1.52 0.29 -2.05; Mo -0.62 -2.18 -1.92; Mo 0.42 2.84 -1.89; Mo 2.16 -2.27 -1.76; O -0.97 3.79 -0.75; Mo -2.34 2.86 -1.93"}, "saddle of the hop in the easiest direction": {"energy_over_the_lowest_site_eV": 0.873, "nearest_neighbours_A": "1 O at 2.02, 1 O at 2.45, 1 Mo at 2.46, 1 Mo at 2.60, 1 O at 2.67, 1 Mo at 2.71", "height_over_the_clean_slab's_outermost_atom_A": 0.67, "most_displaced_atom_of_the_slab": "O, by 1.79 Å, with its neighbours 1 Nb at 2.02, 1 Mo at 2.14, 1 Mo at 2.16 Å", "adatom's_Bader_charge_e": 1.1, "adatom's_Hirshfeld_moment_muB": 0.0, "change_in_the_work_function_eV": -0.76, "adatom's_rough_share_of_the_motion_along_the_path": 0.72, "atoms_around_the_adatom_A": "Nb 0.00 0.00 0.00; O 1.81 0.81 -0.36; O 1.02 -2.18 -0.46; Mo -1.24 -0.69 -2.01; Mo 1.68 -0.75 -1.84; O -0.66 2.53 -0.51; Mo 0.69 1.80 -1.90; Mo -2.10 1.85 -1.80; Mo -0.30 -3.14 -1.75; Mo -0.20 0.55 -4.06"}, "saddle of the hop in another direction": {"energy_over_the_lowest_site_eV": 1.079, "nearest_neighbours_A": "1 O at 2.08, 1 Mo at 2.38, 1 O at 2.48, 1 Mo at 2.69", "height_over_the_clean_slab's_outermost_atom_A": 0.77, "most_displaced_atom_of_the_slab": "Mo, by 0.30 Å", "adatom's_Bader_charge_e": 0.98, "adatom's_Hirshfeld_moment_muB": 0.0, "change_in_the_work_function_eV": -0.9, "adatom's_rough_share_of_the_motion_along_the_path": 0.66, "atoms_around_the_adatom_A": "Nb 0.00 0.00 0.00; O -1.97 0.24 -0.61; Mo -0.80 -0.67 -2.14; O -1.00 -2.17 -0.66; Mo 1.94 -0.48 -1.81; Mo 1.03 1.98 -1.85; Mo -1.53 1.93 -1.82; O 3.45 0.30 -0.70; Mo 0.29 -3.18 -1.85; O 2.49 2.87 -0.72; Mo -3.50 -0.49 -1.96"}, "other site 1": {"energy_over_the_lowest_site_eV": 0.083, "nearest_neighbours_A": "1 O at 1.89, 1 O at 1.91, 1 Mo at 2.54, 1 Mo at 2.65, 1 Mo at 2.99", "height_over_the_clean_slab's_outermost_atom_A": 0.85, "most_displaced_atom_of_the_slab": "O, by 1.37 Å, with its neighbours 1 Nb at 1.89, 1 Mo at 2.07 Å", "adatom's_Bader_charge_e": 1.34, "adatom's_Hirshfeld_moment_muB": 0.0, "change_in_the_work_function_eV": -0.82, "atoms_around_the_adatom_A": "Nb 0.00 0.00 0.00; O 1.88 0.02 -0.21; O -0.43 1.82 -0.39; Mo -0.73 -1.16 -2.14; Mo 1.20 1.36 -1.93; Mo -1.62 1.46 -2.04; Mo 2.17 -1.18 -1.88; O 1.68 -2.86 -0.78; Mo -3.32 -1.23 -1.96; Mo 0.22 -3.62 -1.99"}, "other site 2": {"energy_over_the_lowest_site_eV": 0.165, "nearest_neighbours_A": "1 O at 1.91, 1 O at 1.99, 1 Mo at 2.48, 1 Mo at 2.57", "height_over_the_clean_slab's_outermost_atom_A": 0.83, "most_displaced_atom_of_the_slab": "O, by 1.27 Å, with its neighbours 1 Nb at 1.91, 1 Mo at 2.12 Å", "adatom's_Bader_charge_e": 1.27, "adatom's_Hirshfeld_moment_muB": 0.0, "change_in_the_work_function_eV": -0.78, "atoms_around_the_adatom_A": "Nb 0.00 0.00 0.00; O 1.22 1.45 -0.25; O 1.07 -1.58 -0.55; Mo -1.29 0.12 -2.11; Mo 1.67 0.15 -1.96; Mo -0.32 -2.35 -2.00; Mo 0.70 2.62 -1.94; O -0.70 3.60 -0.81; Mo -2.08 2.68 -1.97; Mo 2.53 -2.47 -1.90"}, "rearranged structure": {"energy_over_the_lowest_site_eV": -0.134, "nearest_neighbours_A": "1 O at 1.92, 1 O at 2.14, 1 O at 2.24, 1 Mo at 2.45, 1 Mo at 2.59", "height_over_the_clean_slab's_outermost_atom_A": 0.73, "most_displaced_atom_of_the_slab": "O, by 1.67 Å, with its neighbours 1 Nb at 1.92, 1 Mo at 2.10 Å", "adatom's_Bader_charge_e": 1.46, "adatom's_Hirshfeld_moment_muB": 0.0, "change_in_the_work_function_eV": -0.77, "atoms_around_the_adatom_A": "Nb 0.00 0.00 0.00; O -1.90 -0.30 -0.05; O 1.18 1.69 -0.57; O 2.03 -0.76 -0.55; Mo -0.20 1.16 -2.15; Mo 0.63 -1.62 -1.93; Mo -1.95 -1.57 -1.72; Mo 2.62 0.86 -1.83; Mo -2.77 0.90 -1.78"}}, "in_the_other_searches": {"RPBE": {"lowest site": {"nearest_neighbours_A": "1 O at 1.89, 1 O at 1.90, 1 Mo at 2.56, 1 Mo at 2.73, 1 Mo at 3.04", "size_of_the_adatom's_moment_muB": 0.0}, "saddle of the easiest hop": {"nearest_neighbours_A": "1 O at 1.95, 1 Mo at 2.46, 1 O at 2.53, 1 O at 2.68, 1 Mo at 2.70, 1 Mo at 2.79", "size_of_the_adatom's_moment_muB": 0.0}}}, "clean_surface": {"work_function_eV": {"r²SCAN+rVV10": 5.16, "rev-vdW-DF2": 5.37, "RPBE": 5.03}, "top_layer's_d_band_centre_from_the_Fermi_level_eV": {"r²SCAN+rVV10": {"Mo": -0.33}}}, "free_atom": {"moment_muB": {"r²SCAN+rVV10": 5.0, "rev-vdW-DF2": 5.0, "RPBE": 5.0}, "has_fractional_occupations_in": ["rev-vdW-DF2"]}, "notes_on_the_results": {"doubts": ["RPBE converged on a lower minimum than the one given, which the search's last paths don't include, so it may have missed a lower site.", "The search met a structure in which the atom has gone beneath the surface, or displaced or reacted with its atoms, and which is 0.13 eV lower in r²SCAN+rVV10 and 0.17 eV lower in RPBE. So any barriers are those of a metastable adatom, and the barrier to that structure, which wasn't calculated, may be lower.", "In r²SCAN+rVV10 and RPBE a path between sites that is lower than the hop leads down into a rearranged structure, on the corrected potential. It wasn't counted as a hop, so the atom may well sink or react before it hops, and no rates are given.", "At the rearranged structure an atom far from the adatom has moved by 1.0 Å, so its energy probably depends on the cell's size."]}, "run_times": ["r²SCAN+rVV10 relaxation of a clean slab (72 atoms): 1,120 s on 16 vCPUs (AMD EPYC).", "search for sites and paths on the learned potential PET-MAD-S v1.6.0 (73 atoms): 370 s on 8 vCPUs (AMD EPYC).", "r²SCAN+rVV10 single points that steer the search in the DFT code, 18 runs (73 atoms): 20 to 40 s each on one H100.", "search for sites and paths on the learned potential PET-MAD-S v1.6.0, corrected to the DFT points so far, 9 runs (73 atoms): 213 to 2,292 s each on 8 vCPUs (AMD EPYC, Intel Xeon).", "r²SCAN+rVV10 points that settle a minimum, and its search for lower states, in the DFT code, 4 runs (73 atoms): 56 to 102 s each on one H100.", "r²SCAN+rVV10 points that settle a saddle, and its search for lower states, in the DFT code, 5 runs (73 atoms): 70 to 102 s each on one H100.", "search for sites and paths on the learned potential PET-MAD-S v1.6.0, corrected to the DFT points so far (73 atoms): 548 s on 16 vCPUs (AMD EPYC).", "r²SCAN+rVV10 single point of a clean slab, with the search for lower states, in the DFT code (72 atoms): 972 s on 16 vCPUs (AMD EPYC).", "r²SCAN+rVV10 states of a free atom in the DFT code (1 atoms): 95 s on 8 vCPUs (AMD EPYC).", "r²SCAN+rVV10 single points for the adatom's vibrations in the DFT code, 3 runs (73 atoms): 25 to 32 s each on one H100.", "rev-vdW-DF2 relaxation of a clean slab, 2 runs (72 atoms): 62 to 429 s each on 16 vCPUs (AMD EPYC, Intel Xeon).", "rev-vdW-DF2 single point of a clean slab, with the search for lower states, in the DFT code (72 atoms): 368 s on 16 vCPUs (Intel Xeon).", "rev-vdW-DF2 states of a free atom in the DFT code (1 atoms): 48 s on 8 vCPUs (AMD EPYC).", "rev-vdW-DF2 points that settle a saddle, and its search for lower states, in the DFT code, 5 runs (73 atoms): 52 to 76 s each on one H100.", "rev-vdW-DF2 points that settle a minimum, and its search for lower states, in the DFT code, 3 runs (73 atoms): 45 to 64 s each on one H100.", "RPBE relaxation of a clean slab, 2 runs (72 atoms): 64 to 455 s each on 16 vCPUs (AMD EPYC, Intel Xeon).", "RPBE single point of a clean slab, with the search for lower states, in the DFT code (72 atoms): 380 s on 16 vCPUs (Intel Xeon).", "RPBE states of a free atom in the DFT code (1 atoms): 28 s on 8 vCPUs (AMD EPYC).", "RPBE points that settle a saddle, and its search for lower states, in the DFT code, 10 runs (73 atoms): 54 to 92 s each on one H100.", "RPBE points that settle a minimum, and its search for lower states, in the DFT code, 5 runs (73 atoms): 37 to 60 s each on one H100.", "RPBE single points that steer the search in the DFT code, 5 runs (73 atoms): 16 to 28 s each on one H100."]}